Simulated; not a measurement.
{"formula": "C10H22N4O8", "space_group": "P1", "property": "band gap", "method": {"name": "HSE06, without phonons or spin–orbit coupling, but for the values that name the coupling", "program": "dft", "known_error": "In our tests on crystals of molecules or rare-gas atoms, HSE06's gap was 2 to 4.6 eV narrower than our G₀W₀'s and 3.8 narrower than one measured band gap, though 0.3 above one edge of absorption."}, "notes": ["HSE06's band edges were sought on its k-mesh, at points where the ground state's bands lie at or near their edges, and where its own levels pointed to a narrower gap. So a place that symmetry doesn't fix is usually taken from those bands, and is only rough.", "Coordinates of k are in the reciprocal axes of the conventional cell."], "caution": "The crystal's structure or ground state is in some doubt; see the notes after the results.", "values": {"band_gap_eV": 4.14, "gap_type": "indirect", "valence_top_at": "near k = (0.25, 0.33, 0)", "conduction_bottom_at": "zone-boundary point k = (0.5, 0, 0)", "least_direct_gap_eV": 4.19, "least_direct_gap_at": "zone-boundary point k = (0.5, −0.5, 0)", "band_gap_with_spin_orbit_eV": 4.14}, "structure": {"cell": {"a": 5.305, "b": 7.574, "c": 9.643, "alpha": 109.77, "beta": 96.41, "gamma": 100.54}, "sites": [["C", "1a", 0, 0, 0], ["C", "1a", 0.0155, 0.0322, 0.1654], ["C", "1a", 0.0333, 0.5385, 0.1334], ["C", "1a", 0.2816, 0.6407, 0.1778], ["C", "1a", 0.348, 0.1451, 0.3921], ["C", "1a", 0.4671, 0.6982, 0.3209], ["C", "1a", 0.6225, -0.0192, 0.7145], ["C", "1a", 0.6829, 0.807, 0.7457], ["C", "1a", 0.7465, 0.8513, 0.914], ["C", "1a", 0.8591, 0.4504, 0.2151], ["H", "1a", 0.0094, 0.1355, 0.981], ["H", "1a", 0.0054, 0.9755, 0.4043], ["H", "1a", 0.0628, 0.858, 0.6981], ["H", "1a", 0.1682, 0.9465, 0.9619], ["H", "1a", 0.2056, 0.5572, 0.3957], ["H", "1a", 0.2176, 0.4615, 0.8144], ["H", "1a", 0.2541, 0.0554, 0.5597], ["H", "1a", 0.3981, 0.2213, 0.2133], ["H", "1a", 0.3701, 0.6922, 0.0982], ["H", "1a", 0.4405, 0.2542, 0.8087], ["H", "1a", 0.5195, 0.3911, 0.9725], ["H", "1a", 0.5123, 0.6863, 0.6965], ["H", "1a", 0.5819, 0.9013, 0.9605], ["H", "1a", 0.6638, 0.2063, 0.5523], ["H", "1a", 0.7107, 0.3135, 0.4202], ["H", "1a", 0.7495, 0.7153, 0.9296], ["H", "1a", 0.8387, 0.6945, 0.5562], ["H", "1a", 0.8635, 0.104, 0.2085], ["H", "1a", 0.9258, 0.3622, 0.7568], ["H", "1a", 0.9565, 0.6362, 0.7014], ["H", "1a", 0.9729, 0.8915, 0.1763], ["H", "1a", 0.9411, 0.5136, 0.0199], ["O", "1a", 0.0487, 0.4847, 0.7787], ["O", "1a", 0.4028, 0.634, 0.4253], ["O", "1a", 0.3962, 0.008, 0.7286], ["O", "1a", 0.4797, 0.3924, 0.8713], ["O", "1a", 0.6335, 0.3592, 0.1441], ["O", "1a", 0.6832, 0.8025, 0.338], ["O", "1a", 0.7986, 0.087, 0.6836], ["O", "1a", 0.9404, 0.4674, 0.3496], ["N", "1a", 0.1914, 0.0485, 0.454], ["N", "1a", 0.2716, 0.1403, 0.2542], ["N", "1a", 0.585, 0.2489, 0.471], ["N", "1a", 0.8994, 0.7453, 0.6702]], "relaxed_in": "r²SCAN+rVV10", "starting_structure": "a measured one from the Crystallography Open Database"}, "ground_state": {"method": "r²SCAN+rVV10", "program": "dft", "energy_above_hull_meV_per_atom": 110, "band_gap_eV": 3.04, "magnetic_order": "none"}, "notes_on_the_results": {"notes": ["Spin–orbit coupling doesn't change the gap in r²SCAN on this structure, and so is taken not to change HSE06's.", "The remaining notes are on the crystal's structure and ground state.", "The crystal's relaxation moved far from the starting structure.", "Its volume ends 8% smaller than in the measured structure from which it began. The calculation leaves out thermal and zero-point expansion."]}, "run_times": {"this_property": ["HSE06 single point with band energies (44 atoms, 24 k-points, bands at 5 k-points): 35 s on 16 vCPUs (AMD EPYC).", "r²SCAN single point, 2 runs (44 atoms): 8 s (30 k-points) and 25 s (140 k-points) on 16 vCPUs (AMD EPYC).", "r²SCAN single point with band energies, 2 runs (44 atoms, 30 k-points): 14 s (bands at 38 k-points) and 25 s (bands at 114 k-points) on 16 vCPUs (AMD EPYC).", "r²SCAN+SOC single point with band energies (44 atoms, 30 k-points, with a search for the band edges over many further k-points): 76 s on 16 vCPUs (AMD EPYC).", "Together these used 49 vCPU-minutes.", "Of these, the runs added for a study of the band edges with spin–orbit coupling (methods run: r²SCAN, r²SCAN+SOC) used 39 vCPU-minutes.", "A calculation may also rest on runs that weren't added for it."]}}